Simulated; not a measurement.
{"series": "Crystals in P6_3/mmc with 2 Ba, 2 Cu and 2 X in the primitive cell: Hall coefficients", "what_changes": "the element X, and at times its site or the structure's type", "about": "These values are gathered from the members' own records, and the series may have further members that aren't given here. A pair of members is compared in the methods that have both. The methods disagree on it if two put it in opposite orders, each by more than any stated margin, and it's otherwise too close to tell if one is within that margin. Signs are counted likewise. A percentage is null where the mean size is within the margin. Agreement between methods doesn't show that they're right.", "quantities": [{"quantity": "the mean weak-field Hall coefficient at 295 K, for equal mean free paths, in 1e-10 m³/C", "methods_and_checks": ["Plane-wave PAW DFT, on perfect crystals at zero pressure, some of which may really be disordered, or stable only at another pressure or temperature. The main method is r²SCAN. Every method takes the main one's 0 K lattice. The transport is semiclassical, and the scattering isn't calculated: all states are assumed to have equal paths. The mean is a third of the Hall tensor's trace, and is negative for electrons. Our Hall coefficients missed their lab check, which was fixed beforehand for equal paths. In 15 nonmagnetic compounds at room temperature, two of them silicides and none an aluminide, the main method's differed from the measured ones by a median 59%, with one sign wrong, and 5 of 14 elements' signs were wrong too. For equal times the compounds' differed by 57%, with no sign wrong. With the phonons' own scattering they differed by 39%, with no sign wrong, in the 14 that gave a value. Most of the measurements are of films or were read off figures, and three doubtful ones were left out. Other studies of three of our worst misses, which we looked for only afterwards, differ from those used by up to tenfold and lie nearer to ours, so these figures may overstate our errors up to twofold."], "members": [{"member": "BaCuP (P6_3/mmc)", "note": "In HSE06 its Fermi surface is small, so a slight shift of its bands or slight doping could change these values greatly. The mean Hall coefficient's sign depends on the scattering: r²SCAN's for equal paths is the opposite of that for equal times, and so may be wrong. In r²SCAN its bands' parts of the mean Hall coefficient for equal paths nearly cancel, so unequal scattering could change even its sign. In r²SCAN its ρλ differs 2-fold between directions, so a polycrystal's Hall coefficient can lie far from this mean.", "r²SCAN": -20.2, "PBEsol": -11.4, "LAK": -30.4, "HSE06": -142.0, "r²SCAN with spin–orbit coupling": -21.3}, {"member": "BaCuAs (P6_3/mmc)", "note": "Dispersion may matter to its structure, and was left out, so any weakly bound layers or chains may lie too far apart. In r²SCAN, LAK and r²SCAN with spin–orbit coupling its Fermi surface is small, so a slight shift of its bands or slight doping could change these values greatly. It has a gap, or nearly one, in HSE06, so it may be no metal. A hybrid's coarse mesh can open a false gap. The mean Hall coefficient's sign depends on the scattering: r²SCAN's for equal paths is the opposite of that for equal times, and so may be wrong. In r²SCAN its bands' parts of the mean Hall coefficient for equal paths nearly cancel, so unequal scattering could change even its sign. In r²SCAN its ρλ differs 2-fold between directions, so a polycrystal's Hall coefficient can lie far from this mean. There's no value in HSE06.", "r²SCAN": -59.1, "PBEsol": -23.9, "LAK": -75.1, "r²SCAN with spin–orbit coupling": -64.4}, {"member": "BaCuSb (P6_3/mmc)", "note": "Dispersion may matter to its structure, and was left out, so any weakly bound layers or chains may lie too far apart. In r²SCAN, LAK and r²SCAN with spin–orbit coupling its Fermi surface is small, so a slight shift of its bands or slight doping could change these values greatly. It has a gap, or nearly one, in HSE06, so it may be no metal. A hybrid's coarse mesh can open a false gap. The mean Hall coefficient's sign depends on the scattering: r²SCAN's for equal paths is the opposite of that for equal times, and so may be wrong. In r²SCAN its bands' parts of the mean Hall coefficient for equal paths nearly cancel, so unequal scattering could change even its sign. In r²SCAN its ρλ differs 2.3-fold between directions, so a polycrystal's Hall coefficient can lie far from this mean. There's no value in HSE06.", "r²SCAN": -42.9, "PBEsol": -31.2, "LAK": -19.9, "r²SCAN with spin–orbit coupling": -121.0}, {"member": "BaCuBi (P6_3/mmc)", "note": "Dispersion may matter to its structure, and was left out, so any weakly bound layers or chains may lie too far apart. In r²SCAN, PBEsol, LAK and r²SCAN with spin–orbit coupling its Fermi surface is small, so a slight shift of its bands or slight doping could change these values greatly. It has a gap, or nearly one, in HSE06, so it may be no metal. A hybrid's coarse mesh can open a false gap. In r²SCAN its bands' parts of the mean Hall coefficient for equal paths nearly cancel, so unequal scattering could change even its sign. In r²SCAN its ρλ differs 2.4-fold between directions, so a polycrystal's Hall coefficient can lie far from this mean. There's no value in HSE06.", "r²SCAN": 460.0, "PBEsol": -62.1, "LAK": 778.0, "r²SCAN with spin–orbit coupling": -145.0}], "agreement": {"margin": 0.05, "all methods": {"on_each_member's_sign": {"agree": 3, "disagree": 1}, "on_each_pair's_order": {"agree": 1, "disagree": 5}}, "PBEsol against r²SCAN": {"on_each_member's_sign": {"agree": 3, "disagree": 1}, "on_each_pair's_order": {"agree": 2, "disagree": 4}, "mean_difference": -117.0, "mean_absolute_difference_as_percent_of_the_mean_size": 99.2, "mean_absolute_difference_in_changes_between_members_as_percent_of_their_mean_size": 106.0}, "LAK against r²SCAN": {"on_each_member's_sign": {"agree": 4, "disagree": 0}, "on_each_pair's_order": {"agree": 5, "disagree": 1}, "mean_difference": 78.7, "mean_absolute_difference_as_percent_of_the_mean_size": 63.1, "mean_absolute_difference_in_changes_between_members_as_percent_of_their_mean_size": 65.5}, "r²SCAN with spin–orbit coupling against r²SCAN": {"on_each_member's_sign": {"agree": 3, "disagree": 1}, "on_each_pair's_order": {"agree": 2, "disagree": 4}, "mean_difference": -172.0, "mean_absolute_difference_as_percent_of_the_mean_size": 118.4, "mean_absolute_difference_in_changes_between_members_as_percent_of_their_mean_size": 119.3}}}, {"quantity": "the mean weak-field Hall coefficient at 295 K, for equal relaxation times, in 1e-10 m³/C", "methods_and_checks": ["Plane-wave PAW DFT, on perfect crystals at zero pressure, some of which may really be disordered, or stable only at another pressure or temperature. The main method is r²SCAN. Every method takes the main one's 0 K lattice. The transport is semiclassical, and the scattering isn't calculated: all states are assumed to have equal times. The mean is a third of the Hall tensor's trace, and is negative for electrons. Our Hall coefficients missed their lab check, which was fixed beforehand for equal paths. In 15 nonmagnetic compounds at room temperature, two of them silicides and none an aluminide, the main method's differed from the measured ones by a median 59%, with one sign wrong, and 5 of 14 elements' signs were wrong too. For equal times the compounds' differed by 57%, with no sign wrong. With the phonons' own scattering they differed by 39%, with no sign wrong, in the 14 that gave a value. Most of the measurements are of films or were read off figures, and three doubtful ones were left out. Other studies of three of our worst misses, which we looked for only afterwards, differ from those used by up to tenfold and lie nearer to ours, so these figures may overstate our errors up to twofold."], "members": [{"member": "BaCuP (P6_3/mmc)", "note": "In HSE06 its Fermi surface is small, so a slight shift of its bands or slight doping could change these values greatly. The mean Hall coefficient's sign depends on the scattering: r²SCAN's for equal paths is the opposite of that for equal times, and so may be wrong. In r²SCAN its bands' parts of the mean Hall coefficient for equal paths nearly cancel, so unequal scattering could change even its sign. In r²SCAN its ρλ differs 2-fold between directions, so a polycrystal's Hall coefficient can lie far from this mean.", "r²SCAN": 1.68, "PBEsol": -2.19, "LAK": 5.95, "HSE06": 503.0, "r²SCAN with spin–orbit coupling": -0.853}, {"member": "BaCuAs (P6_3/mmc)", "note": "Dispersion may matter to its structure, and was left out, so any weakly bound layers or chains may lie too far apart. In r²SCAN, LAK and r²SCAN with spin–orbit coupling its Fermi surface is small, so a slight shift of its bands or slight doping could change these values greatly. It has a gap, or nearly one, in HSE06, so it may be no metal. A hybrid's coarse mesh can open a false gap. The mean Hall coefficient's sign depends on the scattering: r²SCAN's for equal paths is the opposite of that for equal times, and so may be wrong. In r²SCAN its bands' parts of the mean Hall coefficient for equal paths nearly cancel, so unequal scattering could change even its sign. In r²SCAN its ρλ differs 2-fold between directions, so a polycrystal's Hall coefficient can lie far from this mean. There's no value in HSE06.", "r²SCAN": 132.0, "PBEsol": 31.1, "LAK": 252.0, "r²SCAN with spin–orbit coupling": 107.0}, {"member": "BaCuSb (P6_3/mmc)", "note": "Dispersion may matter to its structure, and was left out, so any weakly bound layers or chains may lie too far apart. In r²SCAN, LAK and r²SCAN with spin–orbit coupling its Fermi surface is small, so a slight shift of its bands or slight doping could change these values greatly. It has a gap, or nearly one, in HSE06, so it may be no metal. A hybrid's coarse mesh can open a false gap. The mean Hall coefficient's sign depends on the scattering: r²SCAN's for equal paths is the opposite of that for equal times, and so may be wrong. In r²SCAN its bands' parts of the mean Hall coefficient for equal paths nearly cancel, so unequal scattering could change even its sign. In r²SCAN its ρλ differs 2.3-fold between directions, so a polycrystal's Hall coefficient can lie far from this mean. There's no value in HSE06.", "r²SCAN": 465.0, "PBEsol": 111.0, "LAK": 634.0, "r²SCAN with spin–orbit coupling": 261.0}, {"member": "BaCuBi (P6_3/mmc)", "note": "Dispersion may matter to its structure, and was left out, so any weakly bound layers or chains may lie too far apart. In r²SCAN, PBEsol, LAK and r²SCAN with spin–orbit coupling its Fermi surface is small, so a slight shift of its bands or slight doping could change these values greatly. It has a gap, or nearly one, in HSE06, so it may be no metal. A hybrid's coarse mesh can open a false gap. In r²SCAN its bands' parts of the mean Hall coefficient for equal paths nearly cancel, so unequal scattering could change even its sign. In r²SCAN its ρλ differs 2.4-fold between directions, so a polycrystal's Hall coefficient can lie far from this mean. There's no value in HSE06.", "r²SCAN": 4160.0, "PBEsol": 429.0, "LAK": 4770.0, "r²SCAN with spin–orbit coupling": 366.0}], "agreement": {"margin": 0.05, "all methods": {"on_each_member's_sign": {"agree": 3, "disagree": 1}, "on_each_pair's_order": {"agree": 6, "disagree": 0}}, "PBEsol against r²SCAN": {"on_each_member's_sign": {"agree": 3, "disagree": 1}, "on_each_pair's_order": {"agree": 6, "disagree": 0}, "mean_difference": -1050.0, "mean_absolute_difference_as_percent_of_the_mean_size": 88.0, "mean_absolute_difference_in_changes_between_members_as_percent_of_their_mean_size": 89.3}, "LAK against r²SCAN": {"on_each_member's_sign": {"agree": 4, "disagree": 0}, "on_each_pair's_order": {"agree": 6, "disagree": 0}, "mean_difference": 226.0, "mean_absolute_difference_as_percent_of_the_mean_size": 19.0, "mean_absolute_difference_in_changes_between_members_as_percent_of_their_mean_size": 14.6}, "r²SCAN with spin–orbit coupling against r²SCAN": {"on_each_member's_sign": {"agree": 3, "disagree": 1}, "on_each_pair's_order": {"agree": 6, "disagree": 0}, "mean_difference": -1010.0, "mean_absolute_difference_as_percent_of_the_mean_size": 84.6, "mean_absolute_difference_in_changes_between_members_as_percent_of_their_mean_size": 90.2}}}, {"quantity": "the transverse magnetoresistance at 295 K, in 10 T and for a path of 10 nm, in %", "methods_and_checks": ["Plane-wave PAW DFT, on perfect crystals at zero pressure, some of which may really be disordered, or stable only at another pressure or temperature. The main method is r²SCAN. Every method takes the main one's 0 K lattice. The transport is semiclassical, and the scattering isn't calculated: all states are assumed to have equal paths. It's a mean over three axes at right angles, and has no lab check."], "members": [{"member": "BaCuP (P6_3/mmc)", "note": "In HSE06 its Fermi surface is small, so a slight shift of its bands or slight doping could change these values greatly.", "r²SCAN": 1.4, "PBEsol": 1.4, "LAK": 1.7, "HSE06": 6.9, "r²SCAN with spin–orbit coupling": 1.5}, {"member": "BaCuAs (P6_3/mmc)", "note": "Dispersion may matter to its structure, and was left out, so any weakly bound layers or chains may lie too far apart. In r²SCAN, LAK and r²SCAN with spin–orbit coupling its Fermi surface is small, so a slight shift of its bands or slight doping could change these values greatly. It has a gap, or nearly one, in HSE06, so it may be no metal. A hybrid's coarse mesh can open a false gap. There's no value in HSE06.", "r²SCAN": 2.9, "PBEsol": 1.6, "LAK": 4.0, "r²SCAN with spin–orbit coupling": 2.9}, {"member": "BaCuSb (P6_3/mmc)", "note": "Dispersion may matter to its structure, and was left out, so any weakly bound layers or chains may lie too far apart. In r²SCAN, LAK and r²SCAN with spin–orbit coupling its Fermi surface is small, so a slight shift of its bands or slight doping could change these values greatly. It has a gap, or nearly one, in HSE06, so it may be no metal. A hybrid's coarse mesh can open a false gap. There's no value in HSE06.", "r²SCAN": 3.8, "PBEsol": 1.9, "LAK": 4.4, "r²SCAN with spin–orbit coupling": 3.0}, {"member": "BaCuBi (P6_3/mmc)", "note": "Dispersion may matter to its structure, and was left out, so any weakly bound layers or chains may lie too far apart. In r²SCAN, PBEsol, LAK and r²SCAN with spin–orbit coupling its Fermi surface is small, so a slight shift of its bands or slight doping could change these values greatly. It has a gap, or nearly one, in HSE06, so it may be no metal. A hybrid's coarse mesh can open a false gap. There's no value in HSE06.", "r²SCAN": 6.9, "PBEsol": 3.1, "LAK": 7.4, "r²SCAN with spin–orbit coupling": 2.8}], "agreement": {"margin": 0.01, "all methods": {"on_each_member's_sign": {"agree": 4, "disagree": 0}, "on_each_pair's_order": {"agree": 4, "disagree": 2}}, "PBEsol against r²SCAN": {"on_each_member's_sign": {"agree": 4, "disagree": 0}, "on_each_pair's_order": {"agree": 6, "disagree": 0}, "mean_difference": -1.75, "mean_absolute_difference_as_percent_of_the_mean_size": 46.7, "mean_absolute_difference_in_changes_between_members_as_percent_of_their_mean_size": 69.0}, "LAK against r²SCAN": {"on_each_member's_sign": {"agree": 4, "disagree": 0}, "on_each_pair's_order": {"agree": 6, "disagree": 0}, "mean_difference": 0.625, "mean_absolute_difference_as_percent_of_the_mean_size": 16.7, "mean_absolute_difference_in_changes_between_members_as_percent_of_their_mean_size": 14.4}, "r²SCAN with spin–orbit coupling against r²SCAN": {"on_each_member's_sign": {"agree": 4, "disagree": 0}, "on_each_pair's_order": {"agree": 4, "disagree": 2}, "mean_difference": -1.2, "mean_absolute_difference_as_percent_of_the_mean_size": 33.3, "mean_absolute_difference_in_changes_between_members_as_percent_of_their_mean_size": 77.0}}}]}